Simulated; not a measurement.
{"formula": "InCrCl4", "space_group": "C2/c", "property": "band gap", "method": {"name": "HSE06, without phonons or spin–orbit coupling", "program": "dft", "known_error": "In our tests on 44 magnetic insulators of 3d metals, HSE06 missed the measured gap, mostly an edge of absorption, by 0.7 eV on average, and was usually too wide."}, "notes": ["HSE06 with spin–orbit coupling isn't set up here for magnets.", "Spin–orbit coupling, which is left out, may change this gap.", "The remaining notes are on the crystal's structure and ground state.", "r²SCAN+U+rVV10 can choose the wrong magnetic order, or give one to a crystal that really has none."], "caution": "The crystal's structure or ground state is in some doubt; see the notes after the results.", "structure": {"cell": {"a": 9.118, "b": 12.738, "c": 5.936, "beta": 114.53}, "sites": [["In", "4e", 0, 0.1521, 0.25], ["Cr", "4e", 0, 0.5727, 0.25], ["Cl", "8f", 0.1634, 0.4415, 0.177], ["Cl", "8f", 0.1547, 0.2965, 0.6862]], "relaxed_in": "r²SCAN+U+rVV10 (U = 1 eV on Cr)", "starting_structure": "a calculated one from the Alexandria database"}, "values": {"band_gap_eV": 2.28, "gap_type": "direct", "valence_top_at": "Γ", "conduction_bottom_at": "Γ", "least_direct_gap_eV": 2.28, "band_gap_with_spin_orbit_eV": null, "sizes_of_the_largest_moments_within_atomic_spheres_μB": {"Cr": 2.73}}, "ground_state": {"method": "r²SCAN+U+rVV10", "program": "dft", "energy_above_hull_meV_per_atom": 61, "band_gap_eV": 1.47, "magnetic_order": "ferromagnetic", "kind_of_order_is_decided_in_this_method": false}, "notes_on_the_results": {"notes": ["Both edges belong to the majority spin.", "The remaining notes are on the crystal's structure and ground state.", "The crystal's relaxation moved far from the starting structure.", "The magnetic order is undecided, since the lowest states are too close to rank with confidence.", "The gap depends on the order: in r²SCAN+U+rVV10 and on the same k-points, another state, with opposed spins and no net moment, has a gap that is 0.13 eV wider."]}, "run_times": {"this_property": ["HSE06 single point with band energies (12 atoms, 24 k-points, bands at 4 k-points, spin-polarised): 30 s on 16 vCPUs (Intel Xeon)."]}}